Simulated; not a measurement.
{"formula": "LiBa2ReO6", "space_group": "Fm-3m", "property": "band gap under pressure", "method": {"name": "r²SCAN, from cells of slightly less and more volume with the shape and atoms relaxed, at 0 K", "program": "dft", "known_error": "In our tests of r²SCAN on nine mostly stiff crystals without moments, the gap's dE/d ln V was on average 1.0 eV from the measured one and its dE/dP 7 meV per GPa, though a soft crystal's error per GPa can be many times that."}, "notes": ["The slopes leave out spin–orbit coupling, which can change them.", "The remaining notes are on the crystal's structure and ground state.", "The gap in r²SCAN is typically 20 to 30% too narrow, by our tests."], "caution": "Some of these results are doubtful; see the notes after them.", "structure": {"cell": {"a": 8.123}, "sites": [["Li", "4a", 0, 0, 0], ["Ba", "8c", 0.25, 0.25, 0.25], ["Re", "4b", 0.5, 0.5, 0.5], ["O", "24e", 0.2685, 0, 0]], "relaxed_in": "r²SCAN", "starting_structure": "a calculated one from the Materials Project"}, "values": {"gap_slope_with_pressure_meV_per_GPa": 2.5, "gap_slope_with_log_volume_eV": -0.24, "least_direct_gap_slope_with_log_volume_eV": -0.28, "hydrostatic_bulk_modulus_GPa": 94.4}, "ground_state": {"method": "r²SCAN", "program": "dft", "energy_above_hull_meV_per_atom": 0, "band_gap_eV": 2.31, "band_gap_with_spin_orbit_eV": 2.28, "magnetic_order": "none"}, "notes_on_the_results": {"notes": ["With 2% less and more volume (steps of 0.02 in ln V), and the shape and atoms relaxed, the pressure changes by +1.98 and −1.80 GPa, which is a bulk modulus of 94.4 GPa.", "The r²SCAN gap changes by +5 meV when squeezed and by −5 meV when stretched, so dE/d ln V is −0.24 eV and dE/dP is 2.5 meV per GPa.", "The least direct gap changes by +5 meV when squeezed and by −6 meV when stretched, so its dE/d ln V is −0.28 eV and its dE/dP is 2.9 meV per GPa.", "A slope of under 1 eV in the volume is within the method's error, so even its sign is unsure."]}, "run_times": {"this_property": ["r²SCAN relaxation in a fixed cell, 3 runs (10 atoms, 7×7×7 k-mesh): from 9 s (1 step) to 14 s (3 steps) on 4 vCPUs (AMD EPYC), summing to 36 s.", "r²SCAN single point with band energies, 3 runs (10 atoms, 4×4×4 k-mesh, bands at 23 k-points): 8 to 9 s each on 4 vCPUs (AMD EPYC), summing to 25 s.", "Together these used 4.1 vCPU-minutes."]}}